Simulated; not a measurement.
{"formula": "VN", "space_group": "I4_1md", "property": "phonon spectrum", "method": {"name": "harmonic phonons by finite displacements in r²SCAN", "program": "The DFT code for the forces and phonopy 4.13 for the interpolation, with our own scripts for the force constants and sums", "known_error": "In our tests on crystals that r²SCAN makes metals without moments, the entropy at 298 K was typically 2% from the measured one and at worst 13% too low (13 crystals), the highest optical frequency at Γ, without any longitudinal shift, typically 4% and at worst 14% (14), and the zone's boundary wasn't tested."}, "notes": ["The force constants are from frozen waves at 10 distinct wavevectors, on a superlattice that is at least 7 Å across.", "On a superlattice under 10 Å across the displacements may be off by 5% or more, since it has few of the long waves on which they rest.", "The sums over the modes are given whether or not the crystal survives to each temperature, and leave out anharmonicity and thermal expansion.", "The k-points can move a metal's low modes far: in our tests a denser mesh raised one by half in one metal, and made a large imaginary one real in another.", "An instability that the Fermi surface causes between the calculated wavevectors could be missed, as could a weak one to a uniform strain.", "The Debye temperature is that of a Debye spectrum with the same mean frequency, and can lie far from the usual one, which rests on the sound waves.", "The dispersion's lines are in the reciprocal axes of the conventional cell, and run from Γ up to the wave that doubles the primitive cell. A point with * is interpolated, which is least sure for the lowest branches, and can make a real mode imaginary. On a superlattice under 10 Å across, a low mode with * can be off by half or more, as one was in our test of HfVGe. Without the LO–TO splitting, its longitudinal modes may be too low at ζ = 0, and any interpolated point is less sure.", "Wavevectors q are in the reciprocal axes of the conventional cell."], "caution": "Some of these results are doubtful; see the notes after them.", "values": {"has_imaginary_modes": false, "highest_frequency_cm-1": 687, "optical_frequencies_at_gamma_cm-1": [297, 297, 474, 556, 556, 578, 578, 608, 687], "frequencies_at_zone_boundary_cm-1": {"q = (0, 0, 1)": [194, 194, 214, 214, 336, 336, 561, 561, 589, 589, 642, 642], "q = (1/2, 0, 1/2)": [314, 316, 345, 376, 421, 468, 511, 547, 560, 606, 652, 679], "q = (1/2, 1/2, 0)": [370, 370, 398, 398, 402, 402, 580, 580, 643, 643, 667, 667]}, "dispersion_cm-1": {"(ζ, 0, 0)": {"ζ = 0": [0, 0, 0, 297, 297, 474, 556, 556, 578, 578, 608, 687], "ζ = 1/4*": [186, 209, 321, 331, 364, 450, 552, 560, 570, 612, 622, 661], "ζ = 1/2": [312, 317, 344, 385, 412, 470, 511, 544, 560, 615, 643, 682], "ζ = 3/4*": [266, 280, 281, 304, 386, 398, 536, 576, 580, 611, 618, 643], "ζ = 1": [194, 194, 214, 214, 336, 336, 561, 561, 589, 589, 642, 642]}, "(ζ, ζ, 0)": {"ζ = 0": [0, 0, 0, 297, 297, 474, 556, 556, 578, 578, 608, 687], "ζ = 1/8*": [133, 161, 235, 321, 334, 460, 569, 569, 581, 592, 596, 671], "ζ = 1/4": [254, 293, 364, 378, 386, 430, 553, 594, 595, 614, 623, 652], "ζ = 3/8*": [334, 373, 388, 392, 398, 419, 554, 600, 624, 628, 657, 664], "ζ = 1/2": [370, 370, 398, 398, 402, 402, 580, 580, 643, 643, 667, 667]}, "(0, 0, ζ)": {"ζ = 0": [0, 0, 0, 297, 297, 474, 556, 556, 578, 578, 608, 687], "ζ = 1/4*": [56, 56, 93, 291, 291, 465, 557, 557, 580, 580, 610, 683], "ζ = 1/2": [109, 109, 182, 272, 272, 438, 559, 559, 584, 584, 617, 673], "ζ = 3/4*": [158, 158, 244, 244, 264, 395, 560, 560, 588, 588, 628, 658], "ζ = 1": [194, 194, 214, 214, 336, 336, 561, 561, 589, 589, 642, 642]}}, "density_of_states": {"bin_width_cm-1": 40, "percent_of_modes": [0, 0, 0, 1, 1, 2, 3, 7, 11, 12, 10, 3, 1, 8, 16, 13, 12, 0]}, "mean_frequency_cm-1": 476, "mean_frequency_by_element_cm-1": {"V": 369, "N": 583}, "debye_temperature_of_the_mean_frequency_K": 912, "widest_gap_cm-1": 35, "branch_groups": [{"branches": 6, "range_cm-1": [0, 474], "kinetic_energy_percent": {"V": 93}}, {"branches": 6, "range_cm-1": [509, 687], "kinetic_energy_percent": {"N": 93}}], "zero_point_energy_meV_per_atom": 88.4, "vibrational_free_energy_meV_per_atom": {"50 K": 88, "100 K": 88, "200 K": 85, "298 K": 77, "600 K": 21, "1000 K": -106}, "vibrational_entropy_J_per_K_mol_atoms": {"50 K": 0.1, "100 K": 0.8, "200 K": 5.2, "298 K": 10.6, "600 K": 24.4, "1000 K": 36.2}, "isochoric_heat_capacity_J_per_K_mol_atoms": {"50 K": 0.3, "100 K": 2.6, "200 K": 10.8, "298 K": 16.3, "600 K": 22.2, "1000 K": 23.9}, "isochoric_specific_heat_at_298_K_J_per_g_K": 0.502, "mean_on_site_force_constant_N_per_m": {"V": 433, "N": 287}, "rms_displacement_along_one_axis_at_298_K_Å": {"V": 0.041, "N": 0.053}, "rms_displacement_along_one_axis_at_0_K_Å": {"V": 0.031, "N": 0.047}, "rms_displacement_by_axis_at_298_K_Å": {"V": {"c": 0.041, "perpendicular to c": 0.04}, "N": {"c": 0.054, "perpendicular to c": 0.052}}}, "measured": ["Measured on VN (B1, Fm-3m): Debye temperature 420 K (calorimetric, computed per mole of metal atoms only, low-temperature specific heat).", "Measured on VN (Fm-3m): Debye temperature 420 K (calorimetric).", "Measured on VN (Fm-3m): heat capacity 9.08 cal/(mol K) (298.15 K, low-temperature calorimetry).", "Measured on VN (rock salt, Fm-3m): heat capacity 38 J/(mol K).", "Measured on VN (Fm-3m): standard entropy 37.3 J/(mol K) (298 K).", "Measured on VN (Fm-3m): standard entropy 37.28 J/(mol K) (298 K, low-temperature calorimetry)."], "structure": {"cell": {"a": 2.672, "c": 9.495}, "sites": [["V", "4a", 0, 0, 0], ["N", "4a", 0, 0, 0.4177]], "relaxed_in": "r²SCAN", "starting_structure": "a guess, made by putting other elements into a known structure and scaling its cell"}, "ground_state": {"method": "r²SCAN", "program": "dft", "energy_above_hull_meV_per_atom": 26, "magnetic_order": "none"}, "notes_on_the_results": {"notes": ["With so small a gap the electrons are smeared by 0.15 eV, as a metal's are, which can put some of them across it.", "The band gap in r²SCAN is too small for Born charges, so the LO–TO splitting is left out near Γ, and the top of each band of modes may be too low. So may the highest frequency, and any gap between the bands may be too wide or not be real.", "The zone's boundary is listed only where a wave doubles the cell. The softest mode there has 84% of its kinetic energy on V and 16% on N, and moves the atoms mostly perpendicular to c. V moves furthest.", "It's calculated as a metal, without LO–TO splitting, so if the real crystal has a gap, the top of each band of modes may be too low.", "The remaining notes are on the crystal's structure and ground state.", "The crystal lies 26 meV per atom above another structure of this formula, one from the Materials Project in space group P-6m2.", "In r²SCAN, a gap as narrow as this crystal's is often half the real one, or less."]}, "run_times": {"this_property": ["r²SCAN single point (4 atoms, 4,096 k-points): 16 s on 4 vCPUs (AMD EPYC).", "r²SCAN single point, 37 runs: from 15 s (4 atoms, 4,096 k-points) to 2.0 min (16 atoms, 1,024 k-points) on 16 vCPUs (AMD EPYC), summing to 26 min.", "phonopy, phonon spectrum and thermal properties from given force constants (4 atoms): 1 s on 4 vCPUs (Intel Xeon).", "phonopy, phonon density of states from given force constants (4 atoms): 1 s on 4 vCPUs (Intel Xeon).", "phonopy, phonon dispersion from given force constants (4 atoms): 1 s on 4 vCPUs (Intel Xeon).", "Together these used 6.9 vCPU-hours."]}}